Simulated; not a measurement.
{"material": "amorphous BaO on InAs", "family": "amorphous insulators on silicon, germanium and other cubic channels", "design": {"channel": "InAs", "host": "Ba", "guest": null, "share": 0.2, "nitrogen": 0}, "what": "one periodic stack of amorphous BaO and InAs(001), with two interfaces", "formula": "Ba66In48As40O78", "method": "A stack is periodic, with two abrupt interfaces on InAs(001), and has no native oxide, interlayer, hydrogen or fixed charge. Both of the channel's faces end in In. The insulator has just enough extra anions to take the electrons of the faces' cut bonds. The insulator was melted and quenched between the faces by the learned potential PET-MAD, with every mass set to 25 u, under restraints that keep the channel whole, its back bonds free of anions, the anions apart and the film unpolarised. Then r²SCAN relaxed it for up to about eight steps at one k-point, with the channel's inner planes held, and lined up the two sides by the potentials at their atoms. The insulator's edges are medians over 6 cells of the glass alone, which PET-MAD quenched and r²SCAN relaxed. They are from PBE0 with 1/ε∞ of exact exchange, in one snapshot of PET-MAD's zero-point and 300 K vibrations. The channel's edges are HSE06's at r²SCAN's lattice, with the valence edge raised as spin–orbit coupling raises r²SCAN's. The code is our DFT code, but for the channel's lattice and spin–orbit shift and the glass's ε∞, which are VASP's.", "check_against_measurements": {"summary": "This method failed its check, against internal photoemission from one group on 12 channels and photoemission from seven groups on silicon. Between channels, a change in the insulator's conduction edge over the channel's valence edge was 0.68 eV off (root mean square), where 0.5 was allowed and predicting no change gives 0.70. A change of insulator was 0.69 eV off for electrons, against 0.64, and 0.87 for holes, against 0.92. Without silica, both were about twice as far off as predicting no change. Against internal photoemission, the conduction edges of insulators other than silica lay 0.5 eV too low on silicon, on average, and 0.5 eV too high on germanium. Barriers for holes were 0.7 eV too high on average, and Al₂O₃'s and HfO₂'s on silicon 0.9 to 2.3 eV too high. Nine of the alloy channels weren't compared, SiGe among them. The channel's gap, which the barrier for electrons subtracts, is unchecked, as are the density, the permittivity and the bonds.", "properties": {}}, "caveats": ["The potential feels no long-range field, and it sets where the ions near the interface end up, and so the interface's dipole. Melting eight pairs again in r²SCAN moved their mean barriers by up to 0.7 eV, and the standard errors leave that out.", "A stack has a gap if r²SCAN gives it over 0.3 eV at its one k-point. The others are averaged in, and the mean is unsound if they are the majority.", "By our own rule, a cell is partly crystallised if its cations' strongest Bragg peak is over half a perfect crystal's. Glassy ones have 0.15 to 0.4 of it, and some lie between.", "The hybrid's gaps of these glasses can miss those of real films by about 2 eV either way. Silica's is 9.9 eV against a measured 8.9 (Afanas'ev and Stesmans, 2000)."], "this_stack": {"electron_barrier_ev": 2.315, "hole_barrier_ev": 1.146, "r2scan_gap_at_one_k_point_ev": 1.188}, "mean_of_all_stacks": {"electron_barrier_ev": 2.493, "hole_barrier_ev": 0.967, "percent_with_a_gap": 100.0}, "partly_crystallised": false, "strongest_bragg_peak_of_the_cations": 0.249, "mean_atom_of_the_channel_faces": {"bonds_to_insulator_anions": 2.0, "bonds_to_insulator_cations": 0.0, "bonds_along_the_face": 0.0, "share_with_under_four_bonds": 0.0}, "largest_force_left_ev_angstrom": 0.267, "quench_ps": 13.8, "structure_from_learned_potential": {"lattice_angstrom": [[12.219, 0.0, 0.0], [0.0, 12.219, 0.0], [0.0, 0.0, 41.261]], "sites_fractional": [["In", 0.0036, 0.0122, 0.3724], ["In", 0.2278, 0.245, 0.367], ["In", 0.9805, 0.4951, 0.3736], ["In", 0.266, 0.7665, 0.3715], ["In", 0.4914, 0.9789, 0.3715], ["In", 0.7611, 0.27, 0.3701], ["In", 0.5177, 0.529, 0.3712], ["In", 0.7388, 0.7437, 0.3693], ["As", 0.1158, 0.3859, 0.3335], ["As", 0.3767, 0.1261, 0.336], ["As", 0.1236, 0.8778, 0.3353], ["As", 0.3712, 0.6255, 0.3349], ["As", 0.6207, 0.3807, 0.3342], ["As", 0.8688, 0.1247, 0.3353], ["As", 0.6242, 0.8756, 0.3325], ["As", 0.8781, 0.6305, 0.3346], ["In", 0.9984, 0.2496, 0.2966], ["In", 0.2502, 0.0016, 0.2969], ["In", 0.0036, 0.753, 0.2965], ["In", 0.2488, 0.4996, 0.2959], ["In", 0.4996, 0.2503, 0.2968], ["In", 0.7495, 0.0005, 0.2958], ["In", 0.4984, 0.7495, 0.2958], ["In", 0.7511, 0.5014, 0.2966], ["As", 0.125, 0.125, 0.2591], ["As", 0.375, 0.375, 0.2591], ["As", 0.125, 0.625, 0.2591], ["As", 0.375, 0.875, 0.2591], ["As", 0.625, 0.125, 0.2591], ["As", 0.875, 0.375, 0.2591], ["As", 0.625, 0.625, 0.2591], ["As", 0.875, 0.875, 0.2591], ["In", 0.0, 0.0, 0.2221], ["In", 0.25, 0.25, 0.2221], ["In", 0.0, 0.5, 0.2221], ["In", 0.25, 0.75, 0.2221], ["In", 0.5, 0.0, 0.2221], ["In", 0.75, 0.25, 0.2221], ["In", 0.5, 0.5, 0.2221], ["In", 0.75, 0.75, 0.2221], ["As", 0.125, 0.375, 0.1851], ["As", 0.375, 0.125, 0.1851], ["As", 0.125, 0.875, 0.1851], ["As", 0.375, 0.625, 0.1851], ["As", 0.625, 0.375, 0.1851], ["As", 0.875, 0.125, 0.1851], ["As", 0.625, 0.875, 0.1851], ["As", 0.875, 0.625, 0.1851], ["In", 0.0, 0.25, 0.1481], ["In", 0.25, 0.0, 0.1481], ["In", 0.0, 0.75, 0.1481], ["In", 0.25, 0.5, 0.1481], ["In", 0.5, 0.25, 0.1481], ["In", 0.75, 0.0, 0.1481], ["In", 0.5, 0.75, 0.1481], ["In", 0.75, 0.5, 0.1481], ["As", 0.125, 0.125, 0.111], ["As", 0.375, 0.375, 0.111], ["As", 0.125, 0.625, 0.111], ["As", 0.375, 0.875, 0.111], ["As", 0.625, 0.125, 0.111], ["As", 0.875, 0.375, 0.111], ["As", 0.625, 0.625, 0.111], ["As", 0.875, 0.875, 0.111], ["In", 0.002, 0.9984, 0.0748], ["In", 0.2532, 0.2473, 0.0742], ["In", 0.0031, 0.4991, 0.0748], ["In", 0.2547, 0.7497, 0.0723], ["In", 0.5041, 0.9922, 0.0723], ["In", 0.7534, 0.2433, 0.0741], ["In", 0.5027, 0.4981, 0.0734], ["In", 0.7501, 0.7483, 0.0737], ["As", 0.126, 0.3751, 0.0373], ["As", 0.3724, 0.1176, 0.036], ["As", 0.1246, 0.8802, 0.0357], ["As", 0.3914, 0.629, 0.0331], ["As", 0.6277, 0.3639, 0.0367], ["As", 0.8753, 0.1153, 0.0356], ["As", 0.6346, 0.8642, 0.0303], ["As", 0.8784, 0.6213, 0.0374], ["In", 0.9962, 0.2503, 0.0017], ["In", 0.2109, 0.0385, 0.9984], ["In", 0.9845, 0.7638, 0.0018], ["In", 0.2729, 0.481, 0.0032], ["In", 0.4883, 0.2525, 0.0006], ["In", 0.7874, 0.9714, 0.9946], ["In", 0.5625, 0.6969, 0.9921], ["In", 0.7705, 0.4765, 0.0029], ["O", 0.6663, 0.2237, 0.7554], ["O", 0.716, 0.0411, 0.9554], ["O", 0.4942, 0.1952, 0.8267], ["Ba", 0.449, 0.7953, 0.8845], ["Ba", 0.4815, 0.2527, 0.4132], ["O", 0.1156, 0.133, 0.3844], ["Ba", 0.8707, 0.9699, 0.6057], ["O", 0.3094, 0.5674, 0.6203], ["O", 0.0021, 0.1147, 0.6194], ["Ba", 0.3012, 0.3845, 0.6558], ["Ba", 0.252, 0.519, 0.4204], ["Ba", 0.5096, 0.1786, 0.8893], ["O", 0.9001, 0.9676, 0.5443], ["O", 0.6483, 0.4178, 0.9049], ["O", 0.9232, 0.6003, 0.8987], ["O", 0.3955, 0.3795, 0.8903], ["O", 0.983, 0.9617, 0.8783], ["Ba", 0.4084, 0.8917, 0.5627], ["Ba", 0.4426, 0.8941, 0.7513], ["Ba", 0.717, 0.0616, 0.7039], ["Ba", 0.9878, 0.7854, 0.9163], ["Ba", 0.0076, 0.4866, 0.8529], ["O", 0.6376, 0.5902, 0.4755], ["O", 0.9232, 0.7335, 0.7293], ["O", 0.286, 0.1372, 0.88], ["Ba", 0.9278, 0.2332, 0.7669], ["Ba", 0.0104, 0.7814, 0.5472], ["O", 0.1994, 0.7451, 0.4167], ["Ba", 0.9749, 0.2185, 0.671], ["Ba", 0.6413, 0.7322, 0.8064], ["Ba", 0.9905, 0.8552, 0.6779], ["Ba", 0.8888, 0.9195, 0.7664], ["Ba", 0.9409, 0.1512, 0.8562], ["Ba", 0.057, 0.5275, 0.4967], ["O", 0.3615, 0.9063, 0.6249], ["Ba", 0.5034, 0.9867, 0.9595], ["Ba", 0.3549, 0.0274, 0.8275], ["Ba", 0.7075, 0.7449, 0.7116], ["Ba", 0.5173, 0.55, 0.6194], ["Ba", 0.2537, 0.7899, 0.4899], ["Ba", 0.0492, 0.0234, 0.4992], ["O", 0.0672, 0.6914, 0.9647], ["Ba", 0.0393, 0.8172, 0.8324], ["Ba", 0.2669, 0.7385, 0.9554], ["Ba", 0.4695, 0.0614, 0.4832], ["Ba", 0.5918, 0.7621, 0.4439], ["O", 0.6492, 0.9319, 0.4782], ["Ba", 0.9889, 0.7537, 0.4288], ["O", 0.0376, 0.5213, 0.4198], ["O", 0.2865, 0.9597, 0.9609], ["O", 0.1082, 0.9055, 0.7808], ["O", 0.62, 0.8249, 0.5762], ["Ba", 0.7155, 0.603, 0.9089], ["O", 0.4931, 0.7296, 0.9474], ["O", 0.119, 0.6163, 0.8018], ["Ba", 0.166, 0.9813, 0.6003], ["Ba", 0.0989, 0.6102, 0.6167], ["O", 0.3832, 0.8687, 0.3904], ["O", 0.3763, 0.3634, 0.9842], ["O", 0.1218, 0.691, 0.6784], ["Ba", 0.3688, 0.0679, 0.661], ["Ba", 0.7082, 0.469, 0.4301], ["O", 0.5088, 0.4838, 0.5596], ["O", 0.9711, 0.0808, 0.7204], ["O", 0.3639, 0.0877, 0.7691], ["O", 0.857, 0.0884, 0.8048], ["O", 0.7742, 0.2482, 0.6755], ["O", 0.0231, 0.8356, 0.6142], ["O", 0.2147, 0.8051, 0.8962], ["Ba", 0.7346, 0.255, 0.9382], ["Ba", 0.4586, 0.2671, 0.7721], ["O", 0.5734, 0.6389, 0.8597], ["O", 0.4132, 0.7135, 0.5244], ["O", 0.2689, 0.9199, 0.7069], ["O", 0.0493, 0.733, 0.4868], ["O", 0.2591, 0.4467, 0.7157], ["Ba", 0.3316, 0.6571, 0.8147], ["O", 0.8688, 0.3825, 0.3902], ["O", 0.2416, 0.5153, 0.9552], ["Ba", 0.3013, 0.5436, 0.5527], ["O", 0.6417, 0.6241, 0.3907], ["O", 0.8877, 0.8599, 0.9713], ["O", 0.5336, 0.0406, 0.4155], ["O", 0.4979, 0.0734, 0.546], ["O", 0.3569, 0.6995, 0.7566], ["Ba", 0.8857, 0.598, 0.7715], ["O", 0.2657, 0.0021, 0.4759], ["Ba", 0.1745, 0.0521, 0.7431], ["O", 0.8508, 0.7656, 0.8096], ["O", 0.1144, 0.1599, 0.9747], ["Ba", 0.6022, 0.654, 0.5358], ["Ba", 0.6934, 0.9706, 0.5349], ["Ba", 0.5947, 0.8638, 0.6362], ["Ba", 0.4688, 0.4645, 0.486], ["Ba", 0.1563, 0.7465, 0.7432], ["O", 0.1007, 0.3755, 0.8938], ["Ba", 0.031, 0.4961, 0.9444], ["O", 0.4579, 0.2651, 0.4729], ["O", 0.3647, 0.4461, 0.8033], ["Ba", 0.3171, 0.7524, 0.6649], ["O", 0.5233, 0.6863, 0.6778], ["O", 0.2503, 0.3033, 0.4135], ["O", 0.5234, 0.2063, 0.9539], ["Ba", 0.5427, 0.4329, 0.8499], ["Ba", 0.2475, 0.2722, 0.4891], ["O", 0.6983, 0.2414, 0.4151], ["O", 0.6605, 0.9095, 0.7514], ["O", 0.8841, 0.3663, 0.9786], ["Ba", 0.6587, 0.0801, 0.8005], ["O", 0.2792, 0.1974, 0.619], ["Ba", 0.2494, 0.2948, 0.9343], ["Ba", 0.4258, 0.2542, 0.5721], ["Ba", 0.4744, 0.4768, 0.9388], ["O", 0.2525, 0.4979, 0.4812], ["O", 0.7708, 0.8157, 0.4127], ["O", 0.7544, 0.1518, 0.8846], ["O", 0.6627, 0.5873, 0.7544], ["Ba", 0.7501, 0.9658, 0.9001], ["Ba", 0.6486, 0.2314, 0.6312], ["Ba", 0.1819, 0.4379, 0.774], ["O", 0.0883, 0.58, 0.5552], ["O", 0.5728, 0.0647, 0.6577], ["Ba", 0.0236, 0.2694, 0.4252], ["O", 0.1829, 0.8933, 0.5451], ["O", 0.0506, 0.216, 0.4812], ["O", 0.5381, 0.9682, 0.8986], ["O", 0.2599, 0.3257, 0.5484], ["Ba", 0.0609, 0.506, 0.696], ["O", 0.4524, 0.8487, 0.8167], ["Ba", 0.7403, 0.0214, 0.4296], ["Ba", 0.1711, 0.0052, 0.9098], ["Ba", 0.7207, 0.3848, 0.7203], ["O", 0.0826, 0.4043, 0.6431], ["Ba", 0.4549, 0.5613, 0.7275], ["O", 0.782, 0.8896, 0.6674], ["Ba", 0.1121, 0.2843, 0.5916], ["Ba", 0.251, 0.3128, 0.8506], ["O", 0.4822, 0.4687, 0.4168], ["O", 0.9145, 0.4177, 0.7348], ["Ba", 0.2302, 0.9881, 0.419], ["O", 0.0538, 0.3182, 0.8114], ["O", 0.993, 0.971, 0.4207], ["O", 0.5089, 0.3666, 0.6421], ["O", 0.6653, 0.572, 0.9739]]}, "structure_after_r2scan": {"lattice_angstrom": [[12.219, 0.0, 0.0], [0.0, 12.219, 0.0], [0.0, 0.0, 41.261]], "sites_fractional": [["In", 0.0029, 0.008, 0.3698], ["In", 0.226, 0.2417, 0.3683], ["In", 0.9765, 0.4904, 0.3733], ["In", 0.2642, 0.7621, 0.3706], ["In", 0.4879, 0.9788, 0.371], ["In", 0.7578, 0.2654, 0.3695], ["In", 0.515, 0.525, 0.3727], ["In", 0.7353, 0.7379, 0.3698], ["As", 0.1163, 0.3837, 0.3338], ["As", 0.3749, 0.1259, 0.3352], ["As", 0.123, 0.8737, 0.3339], ["As", 0.3721, 0.6219, 0.3345], ["As", 0.618, 0.3791, 0.3343], ["As", 0.8679, 0.1236, 0.3337], ["As", 0.6239, 0.874, 0.3329], ["As", 0.8754, 0.6277, 0.334], ["In", 0.9982, 0.2492, 0.2969], ["In", 0.2499, 0.0012, 0.2971], ["In", 0.0004, 0.7499, 0.2963], ["In", 0.248, 0.4978, 0.2962], ["In", 0.4985, 0.2488, 0.2968], ["In", 0.7478, 0.9983, 0.2958], ["In", 0.4977, 0.7486, 0.2964], ["In", 0.7494, 0.4998, 0.297], ["As", 0.125, 0.125, 0.2591], ["As", 0.375, 0.375, 0.2591], ["As", 0.125, 0.625, 0.2591], ["As", 0.375, 0.875, 0.2591], ["As", 0.625, 0.125, 0.2591], ["As", 0.875, 0.375, 0.2591], ["As", 0.625, 0.625, 0.2591], ["As", 0.875, 0.875, 0.2591], ["In", 0.0, 0.0, 0.2221], ["In", 0.25, 0.25, 0.2221], ["In", 0.0, 0.5, 0.2221], ["In", 0.25, 0.75, 0.2221], ["In", 0.5, 0.0, 0.2221], ["In", 0.75, 0.25, 0.2221], ["In", 0.5, 0.5, 0.2221], ["In", 0.75, 0.75, 0.2221], ["As", 0.125, 0.375, 0.1851], ["As", 0.375, 0.125, 0.1851], ["As", 0.125, 0.875, 0.1851], ["As", 0.375, 0.625, 0.1851], ["As", 0.625, 0.375, 0.1851], ["As", 0.875, 0.125, 0.1851], ["As", 0.625, 0.875, 0.1851], ["As", 0.875, 0.625, 0.1851], ["In", 0.0, 0.25, 0.1481], ["In", 0.25, 0.0, 0.1481], ["In", 0.0, 0.75, 0.1481], ["In", 0.25, 0.5, 0.1481], ["In", 0.5, 0.25, 0.1481], ["In", 0.75, 0.0, 0.1481], ["In", 0.5, 0.75, 0.1481], ["In", 0.75, 0.5, 0.1481], ["As", 0.125, 0.125, 0.111], ["As", 0.375, 0.375, 0.111], ["As", 0.125, 0.625, 0.111], ["As", 0.375, 0.875, 0.111], ["As", 0.625, 0.125, 0.111], ["As", 0.875, 0.375, 0.111], ["As", 0.625, 0.625, 0.111], ["As", 0.875, 0.875, 0.111], ["In", 0.0014, 0.9992, 0.0743], ["In", 0.2524, 0.2484, 0.0738], ["In", 0.0025, 0.4997, 0.0746], ["In", 0.2546, 0.7503, 0.0719], ["In", 0.5038, 0.992, 0.0717], ["In", 0.7521, 0.2449, 0.0737], ["In", 0.5021, 0.4984, 0.0728], ["In", 0.7494, 0.7491, 0.0734], ["As", 0.1266, 0.3772, 0.0374], ["As", 0.3709, 0.1182, 0.0361], ["As", 0.1259, 0.8821, 0.0359], ["As", 0.3914, 0.6311, 0.0333], ["As", 0.627, 0.3652, 0.0363], ["As", 0.8747, 0.1177, 0.036], ["As", 0.6336, 0.8657, 0.0308], ["As", 0.8781, 0.6226, 0.0378], ["In", 0.9947, 0.2541, 0.0019], ["In", 0.2095, 0.0412, 0.9978], ["In", 0.9852, 0.7647, 0.0019], ["In", 0.2719, 0.4842, 0.0024], ["In", 0.4858, 0.2533, 0.9998], ["In", 0.7861, 0.9742, 0.9948], ["In", 0.5615, 0.6998, 0.9916], ["In", 0.7702, 0.4797, 0.0025], ["O", 0.6571, 0.2351, 0.7518], ["O", 0.7151, 0.0433, 0.9558], ["O", 0.4863, 0.2039, 0.825], ["Ba", 0.4458, 0.803, 0.8814], ["Ba", 0.4828, 0.2514, 0.4152], ["O", 0.1183, 0.1237, 0.3834], ["Ba", 0.8781, 0.9804, 0.6063], ["O", 0.3113, 0.5768, 0.6208], ["O", 0.0286, 0.1099, 0.6199], ["Ba", 0.3097, 0.3959, 0.6572], ["Ba", 0.2367, 0.5145, 0.418], ["Ba", 0.5075, 0.1802, 0.8873], ["O", 0.9023, 0.9598, 0.5454], ["O", 0.6449, 0.423, 0.9046], ["O", 0.921, 0.6058, 0.8975], ["O", 0.3929, 0.3769, 0.891], ["O", 0.9771, 0.9648, 0.8784], ["Ba", 0.4097, 0.8695, 0.5598], ["Ba", 0.4322, 0.9012, 0.7483], ["Ba", 0.7099, 0.0742, 0.7021], ["Ba", 0.9887, 0.7891, 0.9159], ["Ba", 0.0108, 0.4935, 0.8508], ["O", 0.6479, 0.5752, 0.4764], ["O", 0.9143, 0.749, 0.7275], ["O", 0.2853, 0.1373, 0.879], ["Ba", 0.9076, 0.25, 0.7657], ["Ba", 0.9993, 0.767, 0.5473], ["O", 0.1972, 0.7429, 0.4157], ["Ba", 0.9659, 0.224, 0.6692], ["Ba", 0.6338, 0.7424, 0.8037], ["Ba", 0.9895, 0.8541, 0.6765], ["Ba", 0.8816, 0.93, 0.7654], ["Ba", 0.9349, 0.157, 0.8538], ["Ba", 0.0505, 0.5195, 0.4969], ["O", 0.3563, 0.9074, 0.622], ["Ba", 0.5034, 0.9874, 0.9579], ["Ba", 0.3455, 0.0358, 0.8246], ["Ba", 0.7018, 0.7625, 0.7091], ["Ba", 0.5196, 0.5718, 0.6233], ["Ba", 0.2479, 0.7662, 0.4893], ["Ba", 0.0557, 0.0089, 0.5017], ["O", 0.0661, 0.6922, 0.9649], ["Ba", 0.0304, 0.8166, 0.8309], ["Ba", 0.2663, 0.7412, 0.954], ["Ba", 0.4662, 0.0499, 0.4824], ["Ba", 0.5919, 0.7482, 0.4468], ["O", 0.6449, 0.9211, 0.4774], ["Ba", 0.9837, 0.7527, 0.4287], ["O", 0.0211, 0.5353, 0.419], ["O", 0.2839, 0.964, 0.9602], ["O", 0.0987, 0.911, 0.7804], ["O", 0.6082, 0.8005, 0.5755], ["Ba", 0.7125, 0.6084, 0.9065], ["O", 0.4907, 0.7346, 0.9477], ["O", 0.1158, 0.6227, 0.8024], ["Ba", 0.1657, 0.963, 0.5965], ["Ba", 0.0985, 0.6079, 0.6167], ["O", 0.382, 0.8645, 0.3883], ["O", 0.3767, 0.3672, 0.9843], ["O", 0.1163, 0.6866, 0.6777], ["Ba", 0.3503, 0.071, 0.6589], ["Ba", 0.7216, 0.4651, 0.4306], ["O", 0.5102, 0.4648, 0.5663], ["O", 0.9585, 0.1022, 0.7214], ["O", 0.3559, 0.0949, 0.7661], ["O", 0.8437, 0.0976, 0.8037], ["O", 0.7637, 0.2512, 0.6695], ["O", 0.0216, 0.8277, 0.6126], ["O", 0.2095, 0.8087, 0.8974], ["Ba", 0.7301, 0.2587, 0.938], ["Ba", 0.449, 0.2765, 0.769], ["O", 0.5665, 0.6436, 0.8583], ["O", 0.4206, 0.6832, 0.5203], ["O", 0.2443, 0.9212, 0.7058], ["O", 0.0391, 0.7237, 0.4863], ["O", 0.2597, 0.44, 0.7172], ["Ba", 0.3295, 0.6626, 0.812], ["O", 0.8708, 0.3727, 0.3891], ["O", 0.24, 0.5163, 0.9546], ["Ba", 0.3037, 0.5324, 0.5546], ["O", 0.6419, 0.6161, 0.3912], ["O", 0.8876, 0.8625, 0.9726], ["O", 0.5243, 0.0398, 0.4153], ["O", 0.5046, 0.0482, 0.5434], ["O", 0.3516, 0.705, 0.7536], ["Ba", 0.8726, 0.6043, 0.7672], ["O", 0.2638, 0.9806, 0.4756], ["Ba", 0.1605, 0.0597, 0.7425], ["O", 0.8437, 0.7697, 0.807], ["O", 0.1123, 0.1634, 0.9753], ["Ba", 0.6072, 0.6264, 0.5383], ["Ba", 0.6936, 0.9473, 0.535], ["Ba", 0.5869, 0.8812, 0.6344], ["Ba", 0.46, 0.4694, 0.4828], ["Ba", 0.1479, 0.7521, 0.7425], ["O", 0.104, 0.3813, 0.8932], ["Ba", 0.0291, 0.4978, 0.9423], ["O", 0.4525, 0.2604, 0.475], ["O", 0.3583, 0.4493, 0.805], ["Ba", 0.3087, 0.7611, 0.6647], ["O", 0.5177, 0.7146, 0.6754], ["O", 0.2594, 0.2945, 0.4142], ["O", 0.5207, 0.2071, 0.9533], ["Ba", 0.5334, 0.4362, 0.8488], ["Ba", 0.2387, 0.2743, 0.484], ["O", 0.7074, 0.2326, 0.4156], ["O", 0.6514, 0.9178, 0.7506], ["O", 0.8835, 0.3693, 0.9788], ["Ba", 0.6456, 0.0876, 0.7969], ["O", 0.3187, 0.2245, 0.6178], ["Ba", 0.2491, 0.2969, 0.9334], ["Ba", 0.4351, 0.248, 0.5625], ["Ba", 0.4746, 0.4803, 0.9381], ["O", 0.2437, 0.5, 0.4776], ["O", 0.7694, 0.8042, 0.4137], ["O", 0.7537, 0.1583, 0.8855], ["O", 0.6569, 0.6044, 0.751], ["Ba", 0.7534, 0.971, 0.8995], ["Ba", 0.6058, 0.256, 0.6346], ["Ba", 0.179, 0.4428, 0.7743], ["O", 0.0898, 0.5709, 0.5545], ["O", 0.5518, 0.0773, 0.6602], ["Ba", 0.9897, 0.2226, 0.4249], ["O", 0.1789, 0.8693, 0.5426], ["O", 0.0467, 0.1994, 0.4794], ["O", 0.5401, 0.9707, 0.8982], ["O", 0.2618, 0.3204, 0.5438], ["Ba", 0.0629, 0.5009, 0.6962], ["O", 0.4441, 0.8564, 0.8161], ["Ba", 0.7359, 0.0101, 0.4288], ["Ba", 0.1671, 0.0089, 0.9087], ["Ba", 0.7042, 0.3938, 0.7131], ["O", 0.0889, 0.402, 0.6432], ["Ba", 0.4581, 0.57, 0.7228], ["O", 0.7784, 0.9059, 0.6635], ["Ba", 0.1324, 0.2802, 0.5929], ["Ba", 0.2495, 0.3151, 0.8497], ["O", 0.4752, 0.4697, 0.4182], ["O", 0.9028, 0.4269, 0.7302], ["Ba", 0.2337, 0.9812, 0.4188], ["O", 0.045, 0.3262, 0.8111], ["O", 0.9713, 0.9848, 0.4184], ["O", 0.5278, 0.4155, 0.6631], ["O", 0.6652, 0.5759, 0.9738]]}, "definitions": "The barrier for holes is the channel's valence edge less the insulator's, and that for electrons is the insulator's conduction edge less the channel's. By our own rule, the glass's valence edge passes over one filled level for every 20 anions, which in oxides usually puts it 0.2 to 0.7 eV under the highest, and with nitrogen can put it further. Its conduction edge passes over up to as many empty levels that are spread over fewer than ten atoms.", "run_times": ["r²SCAN and HSE06 on the channel's crystal in our DFT code (8 atoms): 52 s on 16 vCPUs (AMD EPYC).", "melt, quench and vibrations of the glass with PET-MAD, 6 runs (88 atoms): 935 to 1,506 s each on 4 vCPUs (AMD EPYC).", "r²SCAN relaxation of the glass in our DFT code, 6 runs (88 atoms): 201 to 2,735 s each on 16 vCPUs (AMD EPYC, Intel Xeon).", "levels of the glass in our DFT code, once with HSE06 and twice with dielectric-dependent PBE0, 6 runs (88 atoms): 299 to 526 s each on 16 vCPUs (AMD EPYC, Intel Xeon).", "melt and quench of the insulator on the channel with PET-MAD, 10 runs (232 atoms): 557 to 1,295 s each on 16 vCPUs (AMD EPYC, Intel Xeon).", "r²SCAN relaxation of the stack in our DFT code, 10 runs (232 atoms): 447 to 1,431 s each on 16 vCPUs (AMD EPYC, Intel Xeon)."]}